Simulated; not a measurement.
{"material": "amorphous Sn₆₄Ga₂₇Zn₉ oxide", "nominal_atomic_percent": {"Ga": 9.73, "O": 63.96, "Sn": 23.06, "Zn": 3.24}, "how_its_cells_were_made": "The learned potential PET-MAD-S 1.6 cooled 6 melts of about 101 atoms (starting temperature 3300 to 3800 K) at 73 to 84 K/ps, with its pressure corrected to DFT's, to 45% of their starting temperature, and then to 300 K in a few ps. VASP, in r²SCAN+rVV10 without spin, then relaxed each glass's atoms and volume at 0 K. Springs kept the hot anions from pairing. So fast a quench leaves more disorder than a real glass has, and the composition may really crystallise or unmix.", "cell": "Number 3 of 6. One cell's values scatter about the glass's.", "atoms_in_the_cell": {"Ga": 10, "O": 64, "Sn": 23, "Zn": 3}, "structure": {"method": "A learned potential's quench, last relaxed in r²SCAN+rVV10 by our DFT code.", "cubic_cell_side_angstrom": 10.809, "positions_angstrom": {"Ga": [[4.27, 4.47, 3.91], [2.76, 0.67, 2.9], [3.91, 3.32, 1.31], [5.32, 3.88, 7.06], [9.96, 6.13, 3.55], [7.89, 8.25, 4.9], [10.69, 2.17, 7.67], [5.66, 6.72, 5.05], [2.29, 10.05, 0.17], [2.38, 9.03, 7.03]], "O": [[4.93, 10.57, 6.4], [2.76, 1.86, 1.5], [2.51, 4.01, 10.77], [2.48, 7.12, 1.13], [8.44, 7.04, 0.08], [2.58, 9.87, 5.4], [7.37, 10.39, 7.17], [6.87, 4.95, 0.5], [5.73, 0.55, 1.04], [8.89, 4.97, 2.5], [0.13, 8.2, 4.2], [5.97, 10.55, 9.44], [7.35, 6.49, 5.7], [2.86, 6.15, 8.65], [2.59, 4.26, 4.91], [6.15, 7.9, 1.58], [0.54, 9.35, 7.03], [0.85, 6.11, 2.9], [6.36, 8.07, 9.28], [0.84, 5.2, 7.01], [6.96, 3.51, 6.18], [2.05, 9.97, 2.06], [4.86, 3.13, 10.58], [0.35, 3.17, 9.26], [5.0, 3.0, 2.86], [6.14, 8.42, 4.29], [0.22, 5.85, 10.54], [7.88, 1.97, 10.31], [9.85, 0.64, 6.03], [9.36, 9.42, 9.45], [8.43, 5.45, 8.44], [9.82, 5.85, 5.35], [5.66, 5.14, 8.39], [8.57, 7.43, 3.18], [4.51, 0.11, 3.45], [2.08, 7.35, 6.16], [5.75, 2.2, 8.12], [3.52, 7.9, 3.53], [10.51, 0.07, 3.27], [4.67, 6.35, 10.65], [3.43, 3.75, 7.52], [5.72, 5.81, 3.3], [7.99, 1.7, 2.38], [4.83, 7.95, 6.36], [1.41, 1.53, 6.93], [4.72, 2.43, 5.64], [4.01, 9.21, 0.2], [9.76, 0.88, 8.58], [7.0, 1.23, 4.65], [1.45, 8.63, 10.02], [0.47, 3.64, 1.51], [3.59, 9.04, 8.39], [10.72, 8.36, 1.41], [2.0, 1.47, 4.31], [9.78, 2.82, 4.06], [1.78, 0.66, 10.02], [8.22, 9.9, 4.0], [3.37, 4.86, 2.27], [9.05, 8.41, 6.32], [4.67, 5.3, 5.68], [10.28, 1.49, 0.81], [9.66, 3.61, 7.24], [8.18, 9.95, 0.98], [10.48, 7.08, 8.33]], "Sn": [[4.4, 9.33, 4.76], [10.55, 5.02, 8.67], [6.87, 6.09, 9.66], [5.99, 1.67, 10.04], [9.07, 0.43, 10.44], [2.74, 2.5, 5.88], [6.25, 1.27, 6.45], [1.64, 8.08, 2.83], [5.6, 9.24, 7.81], [1.56, 5.3, 1.22], [8.33, 4.88, 6.46], [0.05, 7.37, 6.3], [1.25, 2.33, 0.08], [9.01, 1.01, 4.26], [6.09, 9.39, 0.31], [9.41, 10.04, 7.46], [3.27, 7.61, 9.92], [9.44, 9.33, 2.55], [10.31, 7.78, 10.26], [9.49, 3.05, 2.13], [7.4, 6.28, 1.85], [6.06, 1.33, 2.87], [2.77, 5.53, 6.7]], "Zn": [[0.87, 0.12, 5.28], [4.02, 4.69, 9.52], [4.43, 6.8, 1.89]]}}, "density": {"method": "The volume that VASP's r²SCAN+rVV10 gave after the learned potential's quench.", "known_error": "It was 4% from the measured density (root mean square) in 45 oxide glasses and dense films.", "g_per_cm3": 6.11}, "thermal_conductivity": {"method": "Calculated by the harmonic theory of Allen and Feldman, in r²SCAN+rVV10 without spin, by our plane-wave PAW DFT code. That relaxed the cell's atoms again at its volume, to 0.003 eV/Å, and found its force constants by perturbation theory, at 500 eV and Γ. They were interpolated to 4×4×4 wavevectors, with the long-ranged forces of the Born charges. A mode's diffusivity sums its couplings to the others by the heat flux, and we gave that sum's delta function a Gaussian's standard deviation of 1.1 meV, which is four spacings of the lower half of the modes. The modes have Bose–Einstein statistics, and the structure is frozen at every temperature. Anharmonicity, the long free paths of sound waves, any electrons' heat and a film's interfaces are left out.", "known_error": "It usually reads low, and it failed its check on films. For about 55 bulk oxide glasses at room temperature, it gave a median 0.8 of the measured value, and 0.65 to 1.1 for eight in ten. About a quarter of those were measured as diffusivities, which we multiplied by our own heat capacities. For 19 oxide and nitride films the median was 0.8 too, but that range was 0.5 to 1.6, and it predicted the changes between one laboratory's films no better than assuming none. In–Zn and In–Ga–Zn oxides read 0.45 to 0.75, and no oxide of Hf or Zr could be checked. Other temperatures are nearly unchecked, and the cold values can be much lower still, as Si₃N₄'s was at 100 K.", "at_300_k_w_per_m_k": 0.842, "along_x_y_and_z_at_300_k_w_per_m_k": [0.827, 0.85, 0.849], "by_temperature_w_per_m_k": {"100 K": 0.452, "150 K": 0.609, "200 K": 0.716, "250 K": 0.79, "300 K": 0.842, "400 K": 0.906, "500 K": 0.941, "600 K": 0.962}}, "dielectric_response": {"method": "Perturbation theory in r²SCAN+rVV10 by our DFT code, on a shifted 2×2×2 mesh, with the ions' part from the harmonic modes at Γ. One soft mode can dominate that part in a cell.", "known_error": "These weren't themselves checked against measurements. In 356 oxide cells both constants were a median 2% above those of a method in VASP, whose static constant erred by about 25% against measured oxides. That one was 1.6 to 1.8 times too high for five of nine films with much La or Zr, and only 0.4 to 0.6 of the four highest measured constants, those of Nb₂O₅, SrTa₂O₆, LaLuO₃ and a bismuth borate.", "electronic_dielectric_constant": 4.11, "static_dielectric_constant": 15.4, "mean_born_charges_e": {"Ga": 3.08, "O": -2.05, "Sn": 4.05, "Zn": 2.35}}, "run_times": ["r²SCAN+rVV10 relaxation, perturbation theory with a field and Allen–Feldman sums in our DFT code (100 atoms): 674 s on 16 vCPUs (AMD EPYC)."]}